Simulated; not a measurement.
{"material": "amorphous Al₀.₈Zr₀.₂O₁.₁₆N₀.₂₉ on 4H-SiC", "family": "amorphous insulators on GaN and silicon carbide", "design": {"channel": "4H-SiC", "host": "Al", "guest": "Zr", "share": 0.2, "nitrogen": 0.2}, "what": "band alignment of amorphous Al₀.₈Zr₀.₂O₁.₁₆N₀.₂₉ on 4H-SiC(0001)", "method": "The line-up is the mean of 10 stacks in r²SCAN, and the insulator's edges are the median of 6 vibrating cells in dielectric-dependent PBE0. All were quenched with the learned potential PET-MAD. The channel's edges are HSE06's, with spin–orbit coupling. The code is our DFT code, but for the channel's lattice and spin–orbit shift and the permittivity, which are VASP's. The interfaces are abrupt, with no interlayer. A stack has a gap if r²SCAN gives it over 0.3 eV at its one k-point. The others are averaged in, and the barriers are unsound if they are the majority. The optical permittivity is from r²SCAN in VASP.", "check_against_measurements": {"summary": "Barriers for holes were compared with 18 photoemission values from three groups, mostly of simple oxides on GaN. A change of insulator within one group's values was 0.63 eV off, against 1.03 eV for predicting no change, but among the metal oxides alone it was hardly better than predicting no change. Barriers for electrons failed the same check (1.6 eV off, no better than no change), and oxynitrides, the interface's own dipole and the other properties are unchecked.", "properties": {"barrier for holes": {"bar": "missed, with an error in a change of 0.63 eV, where 0.5 was allowed and predicting no change gives 1.03", "least_change_taken_as_resolved": "0.65 eV"}}, "failed": {"barrier for electrons": "an error in a change of 1.63 eV, against a bar of 0.50 and 1.60 for predicting no change"}}, "known_limit": "Against 12 measured cases on GaN and SiC, ten of this method's conduction edges were within about 0.8 eV, as often high as low. MgO's was about 3 eV too low, and that of an oxide of Al and Ti 1.5 eV too high. So a change in the barrier for electrons between insulators was no better than predicting none.", "caveats": ["By our own rule, a cell is partly crystallised if its cations' strongest Bragg peak is over half a perfect crystal's. Glassy ones have 0.15 to 0.4 of it, and some lie between.", "The hybrid's gaps of these glasses can miss those of real films by about 2 eV either way. Silica's is 9.9 eV against a measured 8.9 (Afanas'ev and Stesmans, 2000), and MgO's barriers on GaN are 2.3 eV for holes and 0.1 for electrons, against a measured 1.2 and 2.8 (Supardan and colleagues, 2019)."], "against_photoemission": "This very pair wasn't compared. In the check's Al₂O₃ on 4H-SiC, the insulator's conduction edge over the channel's valence edge is 0.82 eV below one group's measured value, and the barrier for holes is 0.71 eV above one group's measured value. Nitrogen moves the valence edge, and this design may miss by another amount.", "percent_of_stacks_with_a_gap": 100.0, "channel_gap_ev": 3.137, "values": {"electron_barrier_ev": 0.517, "hole_barrier_ev": 1.939, "insulator_gap_ev": 5.594}, "standard_errors_of_sampling": {"electron_barrier_ev": 0.096, "hole_barrier_ev": 0.119, "insulator_gap_ev": 0.084}, "partly_crystallised_but_counted_with_the_rest": {"stacks": "0 of 10", "cells_of_the_glass": "0 of 6"}, "definitions": "The barrier for holes is the channel's valence edge less the insulator's, and that for electrons is the insulator's conduction edge less the channel's. By our own rule, the glass's valence edge passes over one filled level for every 20 anions, which in oxides usually puts it 0.2 to 0.7 eV under the highest, and with nitrogen can put it further. Its conduction edge passes over up to as many empty levels that are spread over fewer than ten atoms.", "run_times": ["r²SCAN and HSE06 on the channel's crystal in our DFT code (8 atoms): 8 s on 16 vCPUs (Intel Xeon).", "melt, quench and vibrations of the glass with PET-MAD, 6 runs (123 atoms): 2,378 to 3,156 s each on 4 vCPUs (AMD EPYC).", "r²SCAN relaxation of the glass in our DFT code, 6 runs (123 atoms): 131 to 449 s each on 16 vCPUs (Intel Xeon).", "levels of the glass in our DFT code, once with HSE06 and twice with dielectric-dependent PBE0, 6 runs (123 atoms): 229 to 323 s each on 16 vCPUs (Intel Xeon).", "melt and quench of the insulator on the channel with PET-MAD, 10 runs (292 atoms): 984 to 1,915 s each on 16 vCPUs (AMD EPYC, Intel Xeon).", "r²SCAN relaxation of the stack in our DFT code, 10 runs (388 atoms): 193 to 281 s each on 16 vCPUs (Intel Xeon)."]}